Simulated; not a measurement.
{"formula": "C22H30NiS4", "space_group": "P-1", "property": "effective masses", "method": {"name": "r²SCAN+rVV10 without spin–orbit coupling or phonons, as the bare bands' conductivity masses, averaged over each edge's carriers at 300 K", "program": "The DFT code and BoltzTraP2 26.3.1"}, "notes": ["A carrier's mass is the harmonic mean over directions.", "The distance to the next band is the least at one k-point, among the states within 0.1 eV of the edge.", "Values are capped at 50 mₑ. A heavier mass is only rough, and the interpolation's noise can make it far too light.", "Coordinates of k are in the reciprocal axes of the conventional cell."], "caution": "Some of these results are doubtful; see the notes after them.", "structure": {"cell": {"a": 7.017, "b": 8.255, "c": 10.366, "alpha": 70.78, "beta": 73.83, "gamma": 90.14}, "sites": [["Ni", "1a", 0, 0, 0], ["C", "2i", 0.0625, 0.4076, 0.8586], ["C", "2i", 0.1382, 0.6423, 0.1552], ["C", "2i", 0.1775, 0.5136, 0.2866], ["C", "2i", 0.2078, 0.8671, 0.4585], ["C", "2i", 0.2449, 0.8162, 0.5902], ["C", "2i", 0.3102, 0.6636, 0.0218], ["C", "2i", 0.3265, 0.9333, 0.1906], ["C", "2i", 0.3552, 0.8661, 0.3366], ["C", "2i", 0.429, 0.7614, 0.6016], ["C", "2i", 0.4245, 0.2415, 0.5193], ["C", "2i", 0.4613, 0.1893, 0.6512], ["H", "2i", 0.0547, 0.5267, 0.8837], ["H", "2i", 0.0547, 0.4965, 0.3833], ["H", "2i", 0.0636, 0.9077, 0.4496], ["H", "2i", 0.1309, 0.8194, 0.6847], ["H", "2i", 0.1779, 0.4332, 0.7564], ["H", "2i", 0.1921, 0.3889, 0.271], ["H", "2i", 0.2882, 0.7625, 0.9284], ["H", "2i", 0.3157, 0.5533, 0.3019], ["H", "2i", 0.28, 0.2825, 0.5122], ["H", "2i", 0.3174, 0.5403, 0.0033], ["H", "2i", 0.3214, 0.0731, 0.1563], ["H", "2i", 0.3468, 0.1889, 0.7465], ["H", "2i", 0.4529, 0.6953, 0.0355], ["H", "2i", 0.4489, 0.906, 0.1116], ["H", "2i", 0.4576, 0.7214, 0.7046], ["S", "2i", 0.09, 0.8518, 0.1826], ["S", "2i", 0.131, 0.24, -0.0011]], "relaxed_in": "r²SCAN+rVV10", "starting_structure": "a measured one from the Crystallography Open Database"}, "values": {"electron_mass_mₑ": 5.7, "electron_masses_by_direction_mₑ": {"along b": 2.1, "at 22° from a": 33, "at 18° from [10−1]": "over 50"}, "electron_density_of_states_mass_mₑ": 6.7, "effective_density_of_conduction_states_at_300_K_per_cm3": 4.4e+20, "conduction_bottom_at": "zone-boundary point k = (0, 0.5, 0)", "distance_to_the_next_conduction_band_eV": 1.12, "hole_mass_mₑ": 7.7, "hole_masses_by_direction_mₑ": {"along b": 2.6, "at 10° from the normal to the bc plane": "over 50", "at 22° from c": "over 50"}, "hole_density_of_states_mass_mₑ": 9.9, "effective_density_of_valence_states_at_300_K_per_cm3": 7.8e+20, "valence_top_at": "zone-boundary point k = (0, 0, 0.5)", "distance_to_the_next_valence_band_eV": 0.5}, "ground_state": {"method": "r²SCAN+rVV10", "program": "dft", "energy_above_hull_meV_per_atom": 106, "magnetic_order": "none"}, "notes_on_the_results": {"notes": ["Electrons, whose edge lies at the zone-boundary point k = (0, 0.5, 0): 2.09 mₑ along b, 33.4 at 22° from a and 73 at 18° from [10−1], with a harmonic mean of 5.74. Their density-of-states mass, with all bands and valleys, is 6.74 mₑ. At the edge's own wavevector, the next band lies 1.38 eV higher. Among the states within 0.1 eV of the edge, that vertical distance falls to about 1.12 eV.", "Holes, whose edge lies at the zone-boundary point k = (0, 0, 0.5): 2.60 mₑ along b, 210 at 10° from the normal to the bc plane and 440 at 22° from c, with a harmonic mean of 7.65. Their density-of-states mass, with all bands and valleys, is 9.87 mₑ. At the edge's own wavevector, the next band lies 0.60 eV lower. Among the states within 0.1 eV of the edge, that vertical distance falls to about 0.50 eV.", "The gap of these bands, 1.50 eV, is well under HSE06's with spin–orbit coupling, 3.02, so their edges may be other states than the real ones, or have other shapes.", "The remaining notes are on the crystal's structure and ground state.", "In our tests on crystals of molecules, so narrow a gap in r²SCAN+rVV10 was typically 40 to 50% narrower than HSE06's."], "on_the_method": {"known_error": "We have no test on crystals of molecules or on bands as narrow as its electrons' and holes', whose masses depend strongly on the functional, and whose real carriers often hop as small polarons."}}, "run_times": {"this_property": ["r²SCAN+rVV10 single point with band energies, 4 runs (57 atoms, 24 k-points): from 17 s (bands at 62 k-points) to 90 s (bands at 320 k-points) on 16 vCPUs, summing to 3.7 min.", "BoltzTraP2, band interpolation and Boltzmann transport (57 atoms, 2 bands, 323 irreducible k-points): 3 s on 4 vCPUs (Intel Xeon).", "Together these used 59 vCPU-minutes."]}}